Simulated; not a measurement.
{"formula": "AuCrSnS3", "space_group": "Cmcm", "property": "refractive index and optical absorption", "method": {"name": "r²SCAN by independent particles, moved to HSE06's gap, without excitons, local fields, phonons or spin–orbit coupling", "program": "dft", "known_error": "We have no test on magnets, and in our tests on 54 other crystals with direct gaps over 1.2 eV, it missed the refractive index measured below the gap by 3% on average."}, "notes": ["In a magnet one shift for all transitions is crude, and those within an ion's own shell, which colour many such crystals, are missing. If p, d or f levels of Au form a band edge, spin–orbit coupling mixes them, which can brighten a weak or forbidden transition, though not one that parity forbids.", "Spin–orbit coupling, which is left out, narrows the band gap by an estimated 0.06 eV, and may move the onsets by as much.", "HSE06 can open a false gap in a magnetic chalcogenide, pnictide or intermetallic compound of V, Cr, Fe, Co or Ni that is really a metal, or make a real gap far too wide: in one of our tests three times the measured one.", "The onsets share the error of HSE06's gap. In our tests on 44 magnetic insulators of 3d metals, HSE06 missed the measured gap, mostly an edge of absorption, by 0.7 eV on average, and was usually too wide.", "The remaining notes are on the crystal's structure and ground state.", "r²SCAN can choose the wrong magnetic order, or give one to a crystal that really has none."], "caution": "The crystal's structure or ground state is in some doubt; see the notes after the results.", "structure": {"cell": {"a": 3.634, "b": 14.155, "c": 9.679}, "sites": [["Au", "4c", 0, 0.3336, 0.25], ["Cr", "4a", 0, 0, 0], ["Sn", "4c", 0, 0.6766, 0.25], ["S", "4c", 0, 0.043, 0.25], ["S", "8f", 0, 0.3865, 0.02]], "relaxed_in": "r²SCAN", "starting_structure": "a calculated one from the Open Quantum Materials Database"}, "values": {"refractive_index_at_long_wavelengths": 3.57, "electronic_permittivity": 12.8, "refractive_index_at_589_nm": 3.99, "refractive_index_at_589_nm_by_polarisation": {"along a": 3.61, "along b": 4.64, "along c": 3.67}, "birefringence_at_long_wavelengths": 0.127, "birefringence_at_589_nm": 1.031, "abbe_number": null, "onset_of_direct_absorption_at_1_per_μm_eV": 1.45, "onset_above_band_gap_eV": 0.58, "onset_of_direct_absorption_at_10_per_μm_eV": 1.54, "direct_absorption_at_589_nm_per_μm": 21, "efficiency_of_an_ideal_solar_cell_0.5_μm_thick_by_direct_absorption_percent": 16.4}, "ground_state": {"method": "r²SCAN", "program": "dft", "energy_above_hull_meV_per_atom": 78, "magnetic_order": "antiferromagnetic"}, "notes_on_the_results": {"notes": ["Every transition is moved up by 0.54 eV, which makes the least direct gap 1.40 eV, as in HSE06. The band gap in HSE06 is 0.87 eV, and without phonons nothing is absorbed between the two.", "The transition across r²SCAN's least direct gap is weak: its Kane energy 2|p|²/m is 0.08 eV, as a mean over polarisations (0.00 along a, 0.01 along b and 0.24 along c). That is summed over the 2 transitions within about 0.03 eV of the lowest. The first transition at that point whose mean Kane energy is 1 eV or more lies 0.93 eV higher.", "The polarisations' onsets lie close together: their spread, from where one reaches 1 per μm to where all do, is 0.02 eV.", "Up to 8 eV, the mean ε₂, smoothed by 0.1 eV, has peaks of 13 at 2.7 eV and 12 at 5.1 eV.", "Light of 589 nm lies above the direct gap, so the index there is the real part of a complex one, which we haven't tested and which can change fast with the wavelength. The mean index doesn't rise from 656 nm to 486, where it is 3.98 and 3.84, so it has no Abbe number.", "Sunlight (AM1.5G) offers 52.1 mA/cm² above the band gap of 0.87 eV, of which a film 500 nm thick on a mirror, with no reflection at its front, absorbs 31.2 by direct transitions. With only the radiative loss of a perfect absorber with that gap, a film's efficiency would be 16.4%. With so indirect a gap a real film also absorbs with a phonon's help, as silicon does, and could be far more efficient.", "The remaining notes are on the crystal's structure and ground state.", "Without a U, the gap in r²SCAN of a compound with moments on an open d shell can be several times too narrow."]}, "run_times": {"this_property": ["HSE06 single point with band energies, 2 runs (24 atoms, 24 k-points, bands at 10 k-points, spin-polarised): 72 to 91 s each on 32 vCPUs (AMD EPYC).", "PBEsol+U single point, 6 runs (24 atoms, 6 k-points, spin-polarised): 11 to 18 s each on 4 vCPUs (AMD EPYC), summing to 91 s.", "PBEsol+U search for the lowest filling of the orbitals (24 atoms, 6 k-points, spin-polarised, light settings): 20 s on 4 vCPUs (AMD EPYC).", "r²SCAN single point with independent-particle optics (24 atoms, 216 k-points, 108-point k-mesh for the optics, 245 bands, k·p interpolation between the k-points, spin-polarised): 2.6 min on 16 vCPUs (AMD EPYC).", "r²SCAN single point with independent-particle optics (24 atoms, 216 k-points, 1 k-point for the optics, 54 empty bands, spin-polarised): 1.9 min on 16 vCPUs (AMD EPYC).", "Together these used 2.8 vCPU-hours."]}}